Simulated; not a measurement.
{"formula": "Cs2SeI", "space_group": "I4/mmm", "property": "electric field gradients and quadrupole couplings", "method": {"name": "r²SCAN+rVV10", "program": "dft", "known_error": "In our tests on 74 crystals, 83 quadrupole couplings of various elements lay typically 10% from the measured ones, and within 25% four times in five, though small ones can be far off."}, "notes": ["The gradients are for atoms at rest. Vzz is the tensor's principal value of largest size. A coupling is the size of eQVzz/h, for the isotope's tabulated quadrupole moment Q (Stone, IAEA, INDC(NDS)-0833, 2021).", "Spin–orbit coupling is left out, which can move the gradients at and beside I. In our tests it moved some heavy elements' by next to nothing, and Bi's in Bi₂Se₃ by over half.", "The remaining notes are on the crystal's structure and ground state.", "The gap in r²SCAN+rVV10 is typically 20 to 30% too narrow, by our tests.", "With spin–orbit coupling a gap in r²SCAN+rVV10 is usually too narrow, so it needn't be nearer the real one than the gap without."], "structure": {"cell": {"a": 9.14, "c": 8.308}, "sites": [["Cs", "8h", 0.2607, 0.2607, 0], ["Se", "4e", 0, 0, 0.1458], ["I", "4d", 0, 0.5, 0.25]], "relaxed_in": "r²SCAN+rVV10", "starting_structure": "a calculated one from the Alexandria database"}, "values": {"sites": {"Cs": {"Vzz_1e21_V_per_m2": -4.26, "asymmetry": 0.12, "isotope": "133Cs", "quadrupole_coupling_size_MHz": 0.353, "highest_NQR_line_MHz": 0.076}, "Se": {"Vzz_1e21_V_per_m2": 63.3, "asymmetry": 0.0}, "I": {"Vzz_1e21_V_per_m2": -7.04, "asymmetry": 0.0, "Vzz_axis": "along c", "isotope": "127I", "quadrupole_coupling_size_MHz": 117, "highest_NQR_line_MHz": 35.1}}}, "ground_state": {"method": "r²SCAN+rVV10", "program": "dft", "energy_above_hull_meV_per_atom": 54, "magnetic_order": "none"}, "notes_on_the_results": {"notes": ["By Löwdin's projections, I's p orbital along the axis of Vzz holds 1.79 electrons, and the two across it 1.76 each on average. These counts move charge from anions to cations, so they compare only between sites with like neighbours, and to about 0.03 electron. In our tests an imbalance of under 0.2 electron followed the gradient poorly."]}, "run_times": {"this_property": ["r²SCAN+rVV10 single point with electric field gradients (8 atoms, 5×5×5 k-mesh): 10 s on 4 vCPUs (AMD EPYC).", "r²SCAN+rVV10 single point (8 atoms, 5×5×5 k-mesh): 11 s on 4 vCPUs (AMD EPYC).", "Together these used 84 vCPU-seconds."]}}